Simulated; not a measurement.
{"material": "amorphous Ti₃₈Nb₂₂Pb₂₂La₁₈ oxide", "family": "optical oxide films and glasses", "design": {"base": "Ti", "second": "Nb", "second_percent": 22, "third": "Pb", "third_percent": 22, "fourth": "La", "fourth_percent": 18}, "nominal_atomic_percent": {"La": 6.43, "Nb": 7.86, "O": 64.29, "Pb": 7.86, "Ti": 13.57}, "method": "One cell of this glass, which learned potentials quenched from the melt and DFT then relaxed. One cell's values scatter about the glass's. Springs kept the hot anions from pairing. So fast a quench leaves more disorder than a real glass has, and the composition may really crystallise or unmix. VASP then calculated the cells in r²SCAN+rVV10 at one k-point, without spin. A cell counts as relaxed if no force is over 0.15 eV/Å. A learned potential proposes how the ions follow a strain or a field, and directions in which it slides are pinned. That can leave one cell's modulus a fifth too high. The moduli are Voigt's averages, an upper bound. Neighbours are counted within 1.32 times the cation's usual distance to its three nearest anions, and their means are over the cations. The mean bond length averages each kind of bond's median. The formation energy is from the elements' crystals and molecules, whose runs had their own cutoff and k-meshes, with no correction. The electrons' responses are plain r²SCAN's. The spectrum is of independent electrons on a finer mesh, with the empty bands raised by HSE06's shift. Tauc's line is fitted where α is 30,000 to 200,000 per cm, and no gap is given where it ends well below the cells' lowest transitions. The index is at 633 nm, from ε∞ in a finite field, with that spectrum's dispersion.", "check_against_measurements": {"summary": "Against measurements on dense films and bulk glasses of oxides and oxynitrides, this method's mean error, and its root-mean-square error in a change, were: density 1% low and 5% (45 cases); Young's modulus 18% low and 21% (29 cases); index 1% high and 3% (34 cases); dielectric constant κ 3% low and 37% (76 cases); Tauc gap 13% low and 23% (31 cases, and 1 with no value). Over amorphous materials of all sorts, they were 1% high and 2% for 50 bond lengths, and 1% high and 13% for 53 coordination numbers. No formation energy or thermal conductivity was compared.", "properties": {"density": {"bar": "met", "least_change_taken_as_resolved": "12%"}, "Young's modulus": {"bar": "missed, with an error in a change of 21% (23% among films), against a bar of 11% and 64% for predicting no change", "least_change_taken_as_resolved": "26%"}, "refractive index": {"bar": "missed, with an error in a change of 4.1% among films, against a bar of 3.5% and 19% for predicting no change", "least_change_taken_as_resolved": "7%"}, "dielectric constant κ": {"bar": "missed, with an error in a change of 37% (45% among films), against a bar of 15% and 90% for predicting no change", "least_change_taken_as_resolved": "57%"}, "Tauc gap": {"bar": "missed, with an error in a change of 23%, against a bar of 9% and 39% for predicting no change", "least_change_taken_as_resolved": "26%"}, "mean bond length": {"bar": "missed, with an error in a change of 2.7% among films, against a bar of 2% and 22% for predicting no change", "least_change_taken_as_resolved": "4%"}, "mean coordination number": {"bar": "missed, with an error in a change of 13% (15% among films), against a bar of 10% and 69% for predicting no change", "least_change_taken_as_resolved": "17%"}}}, "atoms_in_the_cell": {"La": 6, "Nb": 8, "O": 63, "Pb": 8, "Ti": 13}, "density_g_per_cm3": 5.532, "youngs_modulus_gpa": 62.632, "mean_coordination": 5.829, "mean_bond_length_angstrom": 2.199, "formation_energy_ev_per_atom": -2.957, "static_dielectric_constant": 23.095, "refractive_index": 2.218, "tauc_gap_ev": 3.852, "bulk_modulus_gpa": 59.127, "shear_modulus_gpa": 23.662, "electronic_dielectric_constant": 4.655, "hse06_gap_between_levels_at_gamma_ev": 3.829, "failures": [], "structure_from_the_learned_potential": {"cubic_cell_side_angstrom": 11.383, "positions_angstrom": {"La": [[9.025, 4.661, 0.41], [10.976, 0.712, 1.54], [0.592, 11.155, 8.795], [11.163, 6.719, 9.309], [6.535, 1.851, 5.934], [0.908, 4.517, 6.242]], "Nb": [[2.874, 5.361, 9.372], [4.444, 4.362, 4.578], [0.41, 1.524, 5.094], [3.473, 0.32, 4.067], [2.498, 1.691, 10.896], [5.425, 5.931, 0.739], [6.822, 9.946, 3.29], [7.966, 7.516, 9.975]], "O": [[2.645, 1.279, 9.049], [10.592, 9.757, 1.29], [1.721, 0.999, 3.433], [6.518, 4.065, 0.606], [6.265, 3.591, 4.335], [10.67, 2.644, 6.084], [1.259, 0.303, 11.096], [3.603, 3.721, 8.433], [1.257, 2.449, 1.119], [8.01, 9.275, 10.648], [6.727, 10.463, 1.475], [5.224, 1.61, 7.878], [4.716, 11.157, 2.829], [4.553, 5.356, 10.56], [7.121, 11.218, 4.654], [8.603, 0.794, 6.941], [11.026, 4.499, 10.652], [4.32, 0.756, 5.6], [5.046, 8.414, 7.02], [10.923, 1.719, 8.557], [11.363, 9.156, 9.945], [10.172, 5.645, 7.251], [3.976, 6.283, 7.967], [8.242, 4.392, 2.615], [9.796, 11.32, 10.611], [0.522, 11.297, 6.057], [11.226, 5.212, 1.779], [4.114, 9.151, 9.484], [11.335, 8.799, 6.701], [4.055, 1.217, 0.402], [2.619, 10.068, 4.543], [4.351, 3.402, 6.08], [9.262, 2.167, 0.683], [2.705, 5.221, 4.456], [6.739, 0.916, 10.963], [9.762, 7.414, 11.303], [6.338, 4.976, 8.007], [0.816, 3.323, 3.97], [7.108, 6.651, 0.352], [3.779, 2.629, 3.501], [4.376, 7.401, 1.044], [8.294, 3.563, 6.932], [9.177, 7.919, 8.651], [8.525, 5.522, 9.525], [6.419, 7.506, 8.94], [8.425, 2.457, 9.328], [1.826, 6.013, 11.036], [0.02, 5.934, 4.648], [1.968, 2.201, 6.282], [10.423, 0.792, 3.921], [5.84, 8.471, 3.819], [2.314, 4.593, 2.016], [2.441, 7.858, 6.157], [6.563, 1.782, 2.236], [2.215, 7.394, 9.155], [2.368, 9.929, 7.626], [8.466, 9.15, 3.378], [1.303, 5.046, 8.439], [7.587, 6.547, 6.514], [2.414, 3.607, 10.623], [5.334, 5.195, 2.606], [5.208, 6.013, 5.376], [1.353, 7.371, 2.713]], "Pb": [[7.099, 6.498, 4.15], [2.701, 8.458, 11.248], [9.96, 7.325, 5.771], [3.51, 7.762, 4.048], [5.858, 3.315, 9.56], [10.265, 7.72, 2.22], [9.354, 10.666, 5.365], [5.984, 9.873, 8.632]], "Ti": [[5.796, 0.64, 1.152], [9.934, 9.441, 10.989], [2.113, 2.937, 2.776], [8.301, 5.218, 7.657], [1.531, 9.448, 6.108], [1.082, 5.688, 3.151], [9.466, 2.183, 7.666], [3.393, 8.272, 7.938], [6.681, 3.652, 2.43], [5.716, 6.544, 7.269], [8.525, 1.29, 10.691], [1.037, 4.512, 0.382], [3.531, 2.192, 7.483]]}}, "structure_relaxed_by_dft": {"cubic_cell_side_angstrom": 11.345, "positions_angstrom": {"La": [[9.002, 4.629, 0.387], [10.96, 0.688, 1.559], [0.582, 11.097, 8.77], [11.132, 6.677, 9.272], [6.547, 1.861, 5.931], [0.867, 4.495, 6.194]], "Nb": [[2.874, 5.332, 9.315], [4.441, 4.379, 4.573], [0.4, 1.492, 5.071], [3.466, 0.382, 4.07], [2.509, 1.671, 10.836], [5.398, 5.925, 0.743], [6.773, 9.952, 3.295], [7.941, 7.488, 9.918]], "O": [[2.639, 1.261, 8.991], [10.567, 9.707, 1.319], [1.667, 0.983, 3.396], [6.485, 4.056, 0.608], [6.244, 3.569, 4.322], [10.622, 2.635, 6.06], [1.299, 0.267, 11.078], [3.597, 3.678, 8.396], [1.252, 2.441, 1.092], [8.035, 9.272, 10.548], [6.668, 10.392, 1.452], [5.237, 1.585, 7.875], [4.718, 11.164, 2.853], [4.524, 5.362, 10.528], [7.1, 11.222, 4.66], [8.596, 0.793, 6.997], [10.989, 4.449, 10.576], [4.294, 0.753, 5.635], [5.057, 8.405, 7.013], [10.897, 1.737, 8.578], [11.328, 9.098, 9.905], [10.139, 5.581, 7.22], [3.966, 6.257, 7.915], [8.214, 4.412, 2.619], [9.827, 11.282, 10.58], [0.458, 11.24, 6.07], [11.175, 5.161, 1.75], [4.073, 9.139, 9.48], [11.337, 8.741, 6.733], [4.087, 1.23, 0.368], [2.592, 10.068, 4.524], [4.342, 3.387, 6.059], [9.252, 2.153, 0.697], [2.676, 5.163, 4.409], [6.777, 0.923, 10.91], [9.726, 7.382, 11.249], [6.326, 4.972, 8.011], [0.764, 3.303, 3.931], [7.07, 6.669, 0.355], [3.733, 2.561, 3.513], [4.337, 7.372, 1.112], [8.24, 3.539, 6.901], [9.107, 7.825, 8.521], [8.494, 5.508, 9.512], [6.366, 7.477, 8.936], [8.428, 2.542, 9.34], [1.795, 5.985, 10.972], [0.033, 5.962, 4.611], [1.964, 2.138, 6.195], [10.356, 0.743, 3.919], [5.792, 8.487, 3.851], [2.315, 4.579, 1.977], [2.47, 7.838, 6.14], [6.58, 1.764, 2.221], [2.215, 7.359, 9.116], [2.392, 9.926, 7.593], [8.412, 9.139, 3.374], [1.304, 5.026, 8.372], [7.546, 6.51, 6.472], [2.405, 3.587, 10.557], [5.308, 5.169, 2.616], [5.181, 6.008, 5.356], [1.306, 7.36, 2.627]], "Pb": [[7.088, 6.517, 4.091], [2.627, 8.41, 11.254], [9.894, 7.326, 5.812], [3.494, 7.782, 3.984], [5.85, 3.277, 9.566], [10.195, 7.684, 2.254], [9.313, 10.607, 5.385], [5.948, 9.913, 8.649]], "Ti": [[5.807, 0.639, 1.115], [9.922, 9.398, 10.976], [2.087, 2.933, 2.764], [8.252, 5.192, 7.641], [1.548, 9.419, 6.091], [1.068, 5.676, 3.11], [9.464, 2.209, 7.658], [3.394, 8.254, 7.916], [6.669, 3.636, 2.428], [5.703, 6.548, 7.252], [8.561, 1.297, 10.634], [1.027, 4.466, 0.36], [3.546, 2.147, 7.433]]}}, "run_times": ["melt and quench on the learned potential PET-MAD-S 1.6 (with VASP's single points, to correct its pressure), 6 runs (96 to 101 atoms): 8,736 to 11,378 s each on 4 vCPUs (AMD EPYC).", "r²SCAN+rVV10 relaxation in VASP, 6 runs (96 to 101 atoms): 814 to 2,013 s each on 16 vCPUs (AMD EPYC).", "r²SCAN response to a field in VASP, 4 runs (96 to 101 atoms): 3,837 to 5,270 s each on 16 vCPUs (AMD EPYC).", "r²SCAN response to a field in VASP (again, by damped steps, as the Born charges had missed their sum rule), 3 runs (96 to 101 atoms): 2,814 to 6,388 s each on 16 vCPUs (AMD EPYC).", "r²SCAN+rVV10 force constants in VASP, 4 runs (96 to 101 atoms): 652 to 1,597 s each on 16 vCPUs (AMD EPYC, Intel Xeon).", "r²SCAN+rVV10 elastic constants in VASP, 6 runs (96 to 101 atoms): 1,221 to 3,223 s each on 16 vCPUs (AMD EPYC).", "HSE06 levels in VASP, 4 runs (96 to 101 atoms): 249 to 753 s each on 16 vCPUs (AMD EPYC).", "r²SCAN optical spectrum in VASP, 4 runs (96 to 101 atoms): 990 to 1,821 s each on 16 vCPUs (AMD EPYC)."]}